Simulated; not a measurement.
{"formula": "Ca7Pt2Ag2", "space_group": "Imm2", "property": "orbital make-up of the electronic states", "method": {"name": "r²SCAN, with Löwdin's projections of the states", "program": "our DFT code", "known_error": "In our tests on 61 crystals, our DFT code and VASP agreed within 0.05 eV on a centre and 1 point on a share nine times in ten, but another choice of orbitals often changes a share by 10 to 60% of itself, and typically moves a centre by 0.1 eV, or by 0.3 for an early metal's d and 0.7 for a metal's p."}, "notes": ["Our DFT code projects the states on free atoms' orbitals, made orthogonal by Löwdin's method, and our own script averages over energy, so counts and shares are approximate.", "A shell's centre is the mean energy of the middle 80% of its filled states, over all its element's atoms, and its marks are the means around their 10% and 90% points. Its count includes its share of the bonds, so a formally empty shell has one too.", "Energies are from the Fermi level, and states are counted down to −12 eV. A shell may have gaps between its marks, so its centre is a mean and needn't be a level. Weight in a distant band can pull a mark far out, and the centre too.", "Densities of states are of both spins, and are converged to about 5%, except beside narrow peaks and in dips. Those at the Fermi level are averaged over about 0.1 eV, so beside a steep edge they take in its tail.", "The empty d shell of Ca is projected on for the shares, and not for the counts.", "The d shell of Ca is wide enough to take in part of the neighbours' states, so its weight at the Fermi level can be too high.", "These states are calculated without spin–orbit coupling, which would split Pt 5d."], "caution": "Some of these results are doubtful; see the notes after them.", "values": {"filled_shells": {"Pt 5d": {"electrons_per_atom": 9.5, "centre_eV": -3.02, "lower_mark_eV": -3.3, "upper_mark_eV": -2.7}, "Ag 4d": {"electrons_per_atom": 9.9, "centre_eV": -5.17, "lower_mark_eV": -5.3, "upper_mark_eV": -5.0}}, "states_at_the_fermi_level_per_eV_per_atom": 0.49, "mean_states_per_eV_per_atom_in_ranges_from_the_fermi_level": {"−1.5 to 0 eV": 0.43, "−0.3 to 0 eV": 0.4, "0 to 0.3 eV": 0.62, "0 to 1.5 eV": 0.85}, "shares_at_the_fermi_level_percent": {"Ca 3d": 50, "Pt 5d": 3, "Ag 4d": 1, "the rest": 46}, "states_at_the_fermi_level_per_eV_per_atom_of_its_element": {"Ca 3d": 0.38, "Pt 5d": 0.081, "Ag 4d": 0.02}}, "structure": {"cell": {"a": 4.146, "b": 15.579, "c": 9.537}, "sites": [["Ca", "2a", 0, 0, 0], ["Ca", "4d", 0, 0.1217, 0.4108], ["Ca", "4d", 0, 0.3131, 0.6182], ["Ca", "4d", 0, 0.3565, 0.2479], ["Pt", "4d", 0, 0.2391, 0.9173], ["Ag", "2a", 0, 0, 0.6709], ["Ag", "2b", 0, 0.5, 0.7424]], "relaxed_in": "r²SCAN", "starting_structure": "a calculated one from the Alexandria database"}, "ground_state": {"method": "r²SCAN", "program": "our DFT code", "energy_above_hull_meV_per_atom": 45, "magnetic_order": "none"}, "notes_on_the_results": {"notes": ["Within 1.5 eV of the Fermi level the density of states, per eV and atom and averaged over about 0.1 eV, is highest (1.10) at +1.30 eV. Within 1.5 eV of the Fermi level it is lowest (0.29) at the lower end of that range.", "The rest of the states lies in shells that aren't named, such as most elements' outer s, or in no orbital, as between the atoms. At the Fermi level it is so large that the named shells are a poor description. Most metals' empty p shells aren't projected on, so their neighbours' counts and shares take in part of that weight."]}, "run_times": {"this_property": ["Our DFT code, r²SCAN single point with density of states, 2 runs (11 atoms, 9×9×9 k-mesh, 17×17×17 k-mesh for the density of states): 3.3 to 3.4 min each on 16 vCPUs (AMD EPYC).", "Of these, the runs added for the analysis of the shells (methods run: r²SCAN) used 55 vCPU-minutes.", "Of these, the runs added for the analysis of the Fermi level (methods run: r²SCAN) used 53 vCPU-minutes.", "A calculation may also rest on runs that weren't added for it."]}}